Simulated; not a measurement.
{"property": "core-level binding energies and their shifts (XPS)", "surface": "α-cristobalite SiO₂(101) with 4.9 single silanols per nm²", "species": "What this step leaves on the surface.", "step": "First ligand exchange, on α-cristobalite SiO₂(101) with 4.9 single silanols per nm²: SiPh(OMe)₃ binds at O–H and loses OMe as MeOH", "equation": "O–H* + SiPh(OMe)₃ → O–SiPh(OMe)₂* + MeOH", "notation": "A star marks what is bound to the surface. Ph is phenyl and OMe is methoxo.", "molecules": ["SiPh(OMe)₃, trimethoxy(phenyl)silane", "MeOH, methanol"], "structure_from": "r²SCAN+rVV10 in our DFT code relaxed it, after a search with a learned potential. In that functional the step's energy is -0.91 eV, where a negative one is downhill. That doesn't show that the step occurs, and the product may have lower forms.", "series": ["Core levels after a step on several surfaces: SiPh(OMe)₃ binds at X–H and loses OMe as MeOH, changing the surface", "Core levels after a step on α-cristobalite SiO₂(101) with 4.9 single silanols per nm²: a precursor of Si binds at O–H and loses OMe as MeOH, changing the rest of the precursor", "Core levels after a step on α-cristobalite SiO₂(101) with 4.9 single silanols per nm²: SiPh(OMe)₃ binds at O–H and loses L as HL, changing which ligand L reacts"], "slab": "The slab was cut from the bulk crystal, with two sheets of tetrahedra. Its lowest layers are held at the bulk's places, and their cut bonds are capped with H. Its top was annealed with the learned potential PET-MAD-S 1.6, and r²SCAN+rVV10 then chose among several forms. Here its cell has 66 O, 33 Si, 26 H and 8 C in all, on 1.63 nm², which makes 0.61 of the added species per nm².", "definition": "A binding energy is the energy that takes one electron out of that atom's core shell, with the other electrons relaxed and the nuclei held, as in the main line of an X-ray photoelectron spectrum (XPS). It counts from the clean face's vacuum level, with the substrate's own lines held where they are on the clean face, as spectra are aligned in practice. A measured spectrum counts from the sample's Fermi level, and so lies several eV lower, so it's the distances between the lines here, the substrate's included, that compare with one. A shift is this line less the other, so that a positive one is a higher binding energy. Its initial-state part is the change in the depth of the shell's Kohn–Sham level without a hole, and its final-state part is the rest, which is negative where the hole is better screened. Satellites, multiplets and vibrations are left out.", "method": "Plane-wave PAW DFT in VASP 6.6.1, in r²SCAN, HSE06 and PBEsol, all on that one structure, with a cutoff of 450 eV, real-space projectors, Gaussian smearing of 0.05 eV, the Γ point, and the Coulomb kernel cut off across the vacuum. The PAW files are O, Si_GW, H and C. Each energy is the difference of two self-consistent total energies, with and without the hole (ΔSCF). The hole is spherical and has no spin, and the rest of the core is frozen. The runs have no spin. The electron leaves the slab. Our own classical correction turns the thin slab, with a hole in every cell, into a thick solid with one hole. It treats the hole as a charge in a layered dielectric (after Komsa and Pasquarello, Phys. Rev. Lett. 110, 095505, 2013), whose permittivity is the slab's own answer to a field in r²SCAN. With a hole the bands' fillings are held, with few or no empty bands, so VASP's warnings of too few bands and of their order are expected. The energy is minimised until a step gains under 3 meV, or for at most 16 steps (twice, if those still gain over 30), in PBEsol from the ground state's orbitals, and then in each other functional from the last one's. That aims at the state which grows out of the ground state, though where the hole pulls an empty level down, electrons can drift into it. Charges are Bader's, from critic2, and count the hole's own. They're only a rough guide to a shift, since a hole makes its atom's basin swell, and the border between two atoms of one element moves easily. So a species' gain of Bader electrons overstates what the hole draws from the slab, most of all where its atom is bonded to the surface. A bond here is a distance within about 0.4 Å of the sum of two covalent radii. For H that is 0.3 Å, so a line's fragment may be named without an H that bridges to the surface.", "scale": "The calculation gives only differences, so each functional is made to match one measured line of each element, which no shift depends on: Si 2p3/2 at 107.1 eV in SiH4 gas (our estimate from the 107.3 eV that Ozaki et al., 2016 give for Si 2p, which we take for the doublet's centre); O 1s at 539.9 eV in H2O gas (as given by Ozaki et al., 2016); C 1s at 290.84 eV in CH4 gas (as given by Wang and Chong, 2025).", "known_errors": "Our lab check was on OH, water and small molecules on oxides, half of them on TiO₂. r²SCAN missed 14 measured shifts between two lines of one element in one sample by 0.30 eV on average, or 11% of their mean size (HSE06 by 0.31 eV and PBEsol by 0.29 eV), and by 1.1 at most, and had the right sign in 14 of the 14 of 0.2 eV or more. It missed 4 distances between lines of unlike elements by 0.34 eV on average, or 0.16% (HSE06 by 0.26 eV and PBEsol by 0.53 eV), and by 0.5 at most. That met our own marks. It had no case like this one, with such a species on this sort of substrate, so these values' errors may be larger. On the molecules by which we chose the PAW files, r²SCAN's shifts differed on average from those of all-electron PySCF, whose whole core relaxes, by 0.18 eV for Si (7%; 6 molecules; 0.11 eV in the final-state part alone), 0.03 eV for O (2%; 8 molecules; 0.05 eV in the final-state part alone) and 0.05 eV for C (1%; 10 molecules; 0.03 eV in the final-state part alone). In tests on a few insulators and semiconductors, a line moved by 0.03 eV on average and 0.16 at most with the holes twice as far apart, at the same coverage (21 holes, in PBEsol); by 0.03 eV on average and 0.10 at most with a thicker slab (9 holes, in PBEsol); by 0.01 eV on average and 0.08 at most with a finer k-mesh (15 holes, in PBEsol); by 0.03 eV on average and 0.13 at most with a cutoff of 600 eV and exact projectors (9 holes, in r²SCAN). Between our thin slabs of one compound, the distance of the substrate's own lines from each other varies by up to about 0.4 eV (0.7 in SrTiO₃). No shift of a surface species from a free molecule was checked against measurements, and such a one also has the error of the face's vacuum level. The lines are for this coverage, and include the field of the species in the other cells. In three PBEsol tests outside metals, a quarter of the coverage moved a line by 0.14 to 0.37 eV, or 14 to 27% of the species' change to the vacuum level. A line also depends on its structure: bonds 0.02 Å shorter moved one molecule's Hf 4f by 0.22 eV.", "substrate": {"about": "Its own lines are of a hole on one atom near the clean slab's middle, which is only 4 Å under its outermost atoms, moved by their initial-state shifts to the mean of that element's atoms there.", "binding_energy_eV": {"Si 2p3/2": {"r²SCAN": 108.64, "HSE06": 108.69, "PBEsol": 108.4}, "O 1s": {"r²SCAN": 537.97, "HSE06": 537.95, "PBEsol": 537.94}}, "electronic_permittivity_in_the_slab's_middle_in_r²SCAN": 2.2, "change_of_the_vacuum_level_from_the_clean_face's_in_r²SCAN_eV": -0.68}, "lines": [{"line": "Si 2p3/2", "atom": "Si1", "which_is": "Si in C8H11O2Si, bonded to 2 O and C, and to O of the surface", "atoms_like_it_with_itself": 1, "bond_lengths_ang": {"O": [1.64, 1.64], "C": [1.84], "surface O": [1.61]}, "height_over_the_clean_face's_outermost_heavy_atom_ang": 1.2, "binding_energy_eV": {"r²SCAN": 107.88, "HSE06": 107.94, "PBEsol": 107.73}, "shifts": [{"from": "the substrate's own line", "eV": {"r²SCAN": -0.76, "HSE06": -0.75, "PBEsol": -0.67}, "initial-state_part_in_r²SCAN_eV": -0.5, "final-state_part_in_r²SCAN_eV": -0.26}, {"from": "free SiPh(OMe)3's Si bonded to 3 O and C", "eV": {"r²SCAN": 0.76, "HSE06": 0.76, "PBEsol": 0.71}, "initial-state_part_in_r²SCAN_eV": 1.38, "final-state_part_in_r²SCAN_eV": -0.62}], "in_r²SCAN": {"bader_charge_without_and_with_the_hole_e": [3.1, 2.99], "species'_gain_of_bader_electrons_with_the_hole": 0.2, "correction_for_the_hole's_images_already_included_eV": 2.24}}, {"line": "O 1s", "atom": "O2", "which_is": "O in C8H11O2Si, bonded to C and Si", "atoms_like_it_with_itself": 2, "bond_lengths_ang": {"C": [1.44], "Si": [1.64]}, "hydrogen_bonds": ["accepted from O, 1.87 Å from the H"], "height_over_the_clean_face's_outermost_heavy_atom_ang": 1.5, "binding_energy_eV": {"r²SCAN": 538.28, "HSE06": 538.25, "PBEsol": 538.35}, "shifts": [{"from": "the substrate's own line", "eV": {"r²SCAN": 0.31, "HSE06": 0.3, "PBEsol": 0.41}, "initial-state_part_in_r²SCAN_eV": 0.37, "final-state_part_in_r²SCAN_eV": -0.06}, {"from": "free SiPh(OMe)3's O bonded to C and Si", "eV": {"r²SCAN": 0.49, "HSE06": 0.48, "PBEsol": 0.45}, "initial-state_part_in_r²SCAN_eV": 1.27, "final-state_part_in_r²SCAN_eV": -0.78}], "in_r²SCAN": {"bader_charge_without_and_with_the_hole_e": [-1.39, -0.79], "species'_gain_of_bader_electrons_with_the_hole": 0.1, "range_of_the_like_atoms'_initial-state_shifts_from_this_one_eV": [0.0, 0.1], "correction_for_the_hole's_images_already_included_eV": 2.24}}, {"line": "C 1s", "atom": "C3", "which_is": "C in C8H11O2Si, bonded to 3 H and O", "atoms_like_it_with_itself": 2, "bond_lengths_ang": {"H": [1.09, 1.09, 1.09], "O": [1.44]}, "height_over_the_clean_face's_outermost_heavy_atom_ang": 1.7, "binding_energy_eV": {"r²SCAN": 292.2, "HSE06": 292.22, "PBEsol": 292.1}, "shifts": [{"from": "free SiPh(OMe)3's C bonded to 3 H and O", "eV": {"r²SCAN": 0.06, "HSE06": 0.07, "PBEsol": 0.02}, "initial-state_part_in_r²SCAN_eV": 0.74, "final-state_part_in_r²SCAN_eV": -0.68}], "in_r²SCAN": {"bader_charge_without_and_with_the_hole_e": [0.52, -0.57], "species'_gain_of_bader_electrons_with_the_hole": 0.07, "range_of_the_like_atoms'_initial-state_shifts_from_this_one_eV": [0.0, 0.21], "correction_for_the_hole's_images_already_included_eV": 2.25}}, {"line": "C 1s", "atom": "C4", "which_is": "C in C8H11O2Si, bonded to 2 C and Si", "atoms_like_it_with_itself": 1, "bond_lengths_ang": {"C": [1.4, 1.4], "Si": [1.84]}, "height_over_the_clean_face's_outermost_heavy_atom_ang": 2.3, "binding_energy_eV": {"r²SCAN": 289.9, "HSE06": 289.99, "PBEsol": 290.03}, "shifts": [{"from": "free SiPh(OMe)3's C bonded to 2 C and Si", "eV": {"r²SCAN": 0.3, "HSE06": 0.3, "PBEsol": 0.26}, "initial-state_part_in_r²SCAN_eV": 0.84, "final-state_part_in_r²SCAN_eV": -0.54}], "in_r²SCAN": {"bader_charge_without_and_with_the_hole_e": [-0.71, -1.5], "species'_gain_of_bader_electrons_with_the_hole": 0.07, "correction_for_the_hole's_images_already_included_eV": 2.33}}, {"line": "C 1s", "atom": "C5", "which_is": "C in C8H11O2Si, bonded to H and 2 C", "atoms_like_it_with_itself": 5, "bond_lengths_ang": {"H": [1.08], "C": [1.39, 1.39]}, "height_over_the_clean_face's_outermost_heavy_atom_ang": 4.5, "binding_energy_eV": {"r²SCAN": 290.4, "HSE06": 290.45, "PBEsol": 290.44}, "shifts": [{"from": "free SiPh(OMe)3's C bonded to H and 2 C (the mean of 5 such atoms, at 290.14 eV in r²SCAN, which lie from 290.06 to 290.19)", "eV": {"r²SCAN": 0.26, "HSE06": 0.25, "PBEsol": 0.22}, "initial-state_part_in_r²SCAN_eV": 0.71, "final-state_part_in_r²SCAN_eV": -0.45}], "in_r²SCAN": {"bader_charge_without_and_with_the_hole_e": [-0.03, -1.25], "species'_gain_of_bader_electrons_with_the_hole": 0.06, "range_of_the_like_atoms'_initial-state_shifts_from_this_one_eV": [-0.14, 0.15], "correction_for_the_hole's_images_already_included_eV": 2.41}}, {"line": "O 1s", "atom": "O6", "which_is": "surface O bonded to Si, and to Si of the species", "atoms_like_it_with_itself": 1, "bond_lengths_ang": {"Si": [1.61], "species Si": [1.61]}, "height_over_the_clean_face's_outermost_heavy_atom_ang": -0.4, "binding_energy_eV": {"r²SCAN": 537.98, "HSE06": 537.94, "PBEsol": 537.96}, "shifts": [{"from": "the substrate's own line", "eV": {"r²SCAN": 0.01, "HSE06": -0.01, "PBEsol": 0.02}, "initial-state_part_in_r²SCAN_eV": 0.13, "final-state_part_in_r²SCAN_eV": -0.12}], "in_r²SCAN": {"bader_charge_without_and_with_the_hole_e": [-1.63, -0.91], "correction_for_the_hole's_images_already_included_eV": 2.13}}], "agreement_of_the_functionals": {"shifts_whose_sign_they_agree_on": 6, "shifts_whose_sign_they_disagree_on": 0, "other_shifts_within_0.1_eV_of_zero_in_one_or_more": 2, "their_mean_span": "0.06 eV, or 15% of the shifts' mean size"}, "clean_face's_top_atoms'_binding_energies_in_r²SCAN_eV": ["O bonded to H and Si, 0.3 Å deep: 538.52", "Si bonded to 4 O, 1.4 Å deep: 108.74", "O bonded to 2 Si, 1.3 Å deep: 538.13", "Si bonded to 4 O, 1.8 Å deep: 108.64", "O bonded to 2 Si, 1.9 Å deep: 538.04", "Si bonded to 4 O, 2.3 Å deep: 108.73", "O bonded to 2 Si, 2.9 Å deep: 537.98", "Si bonded to 4 O, 2.9 Å deep: 108.63"], "structure": {"about": "In Å, with z along the outward normal. The atoms with lines are numbered, and the rest of the species and the slab's nearest atoms follow.", "cell_ang": [[12.857, 0.0, 0.0], [-2.052, 12.692, 0.0], [0.0, 0.0, 24.0]], "atoms": ["Si1 0.00 0.00 0.00", "O2 1.30 -0.96 0.28", "C3 1.17 -2.37 0.55", "C4 -1.43 -0.43 1.08", "C5 -2.43 -0.62 3.28", "O6 -0.48 -0.08 -1.54", "C -2.61 -0.93 0.53", "C -3.69 -1.27 1.33", "C -3.60 -1.11 2.71", "C -1.35 -0.29 2.47", "H -2.70 -1.05 -0.55", "H -4.60 -1.65 0.88", "H -4.44 -1.37 3.34", "H -2.36 -0.50 4.36", "H -0.45 0.09 2.93", "H 0.49 -2.53 1.39", "H 0.80 -2.90 -0.33", "H 2.16 -2.74 0.79", "C 1.49 1.99 1.17", "O 0.56 1.53 0.18", "H 2.22 1.21 1.40", "H 2.01 2.85 0.75", "H 0.96 2.29 2.07", "Si -0.49 -0.74 -3.01", "H -0.21 2.80 -0.68", "H 2.72 -0.27 -0.71", "O 0.12 0.33 -4.05", "O -1.99 -1.17 -3.40", "O -4.46 -1.28 -2.49", "O 0.38 -2.10 -3.01", "O 3.48 -3.26 -1.46", "O -0.74 3.50 -1.10", "O 3.42 0.33 -1.02", "O -6.03 -3.00 -1.14", "H 4.37 -3.03 -1.17", "Si -3.45 -0.50 -3.49", "O -0.75 -4.46 -2.49", "Si 0.29 -3.66 -3.44", "H -5.82 -3.94 -1.09", "O 1.77 -4.26 -3.21", "O -3.28 1.05 -3.07", "Si 0.93 1.75 -4.01", "O 2.08 1.73 -2.88"]}, "run_times": ["the ground state of a slab in VASP, in PBEsol and then r²SCAN and then HSE06, with its answer to a field (133 atoms): 1,286 s on 16 vCPUs (AMD EPYC).", "a core hole of a slab in VASP, in PBEsol and then r²SCAN and then HSE06, 6 runs (133 atoms): 772 to 1,896 s each on 16 vCPUs (AMD EPYC, Intel Xeon)."]}